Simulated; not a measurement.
{"formula": "Cr5Rh6Ge", "space_group": "Immm", "property": "electric field gradients and quadrupole couplings", "method": {"name": "r²SCAN", "program": "dft", "known_error": "In our tests on 74 crystals, none a known magnet or with a U, 83 quadrupole couplings lay typically 10% from the measured ones, but small ones can be far off, and in four salts with nearly degenerate d orbitals Fe's Mössbauer splittings were mostly 1.6 to 3 times too large."}, "notes": ["The gradients are for atoms at rest. Vzz is the tensor's principal value of largest size. A coupling is the size of eQVzz/h, for the isotope's tabulated quadrupole moment Q (Stone, IAEA, INDC(NDS)-0833, 2021). A site's number counts its element's sites in the structure's order.", "The gradients are those of the magnetic state, whose order, uneven filling of the orbitals or slight distortion can give a site a gradient or an asymmetry that the structure's symmetry forbids. Where it makes a site's atoms differ, the largest is given. An NQR line leaves out the hyperfine field of that order, which would split it.", "The remaining notes are on the crystal's structure and ground state.", "r²SCAN can give a metal moments that are too large, or that the real one lacks, and can choose the wrong order.", "r²SCAN's large moments on Cr made several metals' volumes over 5% too large in our tests."], "caution": "Some of these results are doubtful; see the notes after them.", "structure": {"cell": {"a": 3.961, "b": 6.999, "c": 11.794}, "sites": [["Cr", "2a", 0, 0, 0], ["Cr", "4i", 0, 0, 0.3156], ["Cr", "4j", 0.5, 0, 0.1534], ["Rh", "4h", 0, 0.2223, 0.5], ["Rh", "8l", 0, 0.2641, 0.1667], ["Ge", "2d", 0.5, 0, 0.5]], "relaxed_in": "r²SCAN", "starting_structure": "a calculated one from the Alexandria database"}, "values": {"sites": {"Cr1": {"Vzz_1e21_V_per_m2": 0.38, "asymmetry": 0.5, "Vzz_axis": "along a", "isotope": "53Cr", "quadrupole_coupling_size_MHz": 1.37, "highest_NQR_line_MHz": 0.711}, "Cr2": {"Vzz_1e21_V_per_m2": -0.69, "asymmetry": 0.85, "Vzz_axis": "along b", "isotope": "53Cr", "quadrupole_coupling_size_MHz": 2.51, "highest_NQR_line_MHz": 1.4}, "Cr3": {"Vzz_1e21_V_per_m2": -0.85, "asymmetry": 0.29, "Vzz_axis": "along b", "isotope": "53Cr", "quadrupole_coupling_size_MHz": 3.06, "highest_NQR_line_MHz": 1.55}, "Rh1": {"Vzz_1e21_V_per_m2": 3.18, "asymmetry": 0.18}, "Rh2": {"Vzz_1e21_V_per_m2": 4.3, "asymmetry": 0.07}, "Ge": {"Vzz_1e21_V_per_m2": 2.46, "asymmetry": 0.08, "isotope": "73Ge", "quadrupole_coupling_size_MHz": 11.7, "highest_NQR_line_MHz": 1.94}}}, "ground_state": {"method": "r²SCAN", "program": "dft", "energy_above_hull_meV_per_atom": 0, "magnetic_order": "antiferromagnetic"}, "notes_on_the_results": {"notes": ["By Löwdin's projections, Cr1's d orbitals hold 4.94 electrons, and dxy + dx²−y² − (dxz + dyz)/2 − dz² is −0.02, with z along the axis of Vzz; Cr2's d orbitals hold 4.91 electrons, and dxy + dx²−y² − (dxz + dyz)/2 − dz² is +0.02, with z along the axis of Vzz; Cr3's d orbitals hold 4.90 electrons, and dxy + dx²−y² − (dxz + dyz)/2 − dz² is +0.04, with z along the axis of Vzz. These counts move charge from anions to cations, so they compare only between sites with like neighbours, and to about 0.03 electron. A positive imbalance makes Vzz more positive, but uneven p orbitals, which aren't counted, often outweigh it.", "At Rh1, Rh2 and Ge, a coarser mesh of k-points may change the gradient by up to a quarter, or by 0.04 × 10²¹ V/m² where it is small.", "Where the asymmetry is near 1, Vzz's sign and axis say little."]}, "run_times": {"this_property": ["r²SCAN single point with electric field gradients, 2 runs (24 atoms, spin-polarised): 42 s (270 k-points) and 91 s (576 k-points) on 16 vCPUs (AMD EPYC).", "r²SCAN single point (24 atoms, 270 k-points, spin-polarised): 97 s on 16 vCPUs (Intel Xeon).", "Together these used 61 vCPU-minutes."]}}